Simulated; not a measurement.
{"series": "desorption of a group V dimer, as the top layers change (reaction: 2 Bi (top layer) → Bi₂(g) + a dimer vacancy; crystal: Ge; face: (001)-2×1; cover of the other sites: none; at the two atoms of one dimer (bare Bi and bare Bi))", "what_changes": "the top layers", "about": "These values are gathered from the members' own records, and the series may have further members that aren't given here. A pair of members is compared in the methods that have both. The methods disagree on it if two put it in opposite orders, each by more than any stated margin, and it's otherwise too close to tell if one is within that margin. Signs are counted likewise. A percentage is null where the mean size is within the margin. Agreement between methods doesn't show that they're right.", "quantities": [{"quantity": "the reaction energy, in eV", "methods_and_checks": ["Plane-wave PAW DFT on slabs in the DFT code, with no zero-point terms. A learned potential proposed the structures, r²SCAN+rVV10 converged them, and any other method is a single point on those. This sort of step hasn't been checked against measurements. Where 17 of our saddles' energies from the gas were set against experiments, mostly for small molecules on silicon and metals, r²SCAN+rVV10 was off by 0.38 eV on average (70% of their mean size), and too low in 16. On the same structures the error was 0.30 eV (55%) in rev-vdW-DF2, 0.28 eV (51%) in RPBE. RPBE has no dispersion term, so can put a state that dispersion binds, as it does a large adsorbed molecule, far too high. The methods' agreement is therefore also counted without it."], "members": [{"member": "one whole layer of the element that leaves", "note": "Its own record lists a doubt. On a finer k-mesh, r²SCAN+rVV10 gives 4.32 eV.", "r²SCAN+rVV10": 4.36, "HSE06-D3(BJ)": 5.23, "rev-vdW-DF2": 3.47, "RPBE": 2.24}, {"member": "the crystal's own", "note": "The program warned of one of its states in HSE06-D3(BJ).", "r²SCAN+rVV10": 5.35, "HSE06-D3(BJ)": 5.94, "rev-vdW-DF2": 4.26, "RPBE": 3.26}], "agreement": {"margin": 0.03, "all methods but RPBE": {"on_each_member's_sign": {"agree": 2, "disagree": 0}, "on_each_pair's_order": {"agree": 1, "disagree": 0}}, "all methods": {"on_each_member's_sign": {"agree": 2, "disagree": 0}, "on_each_pair's_order": {"agree": 1, "disagree": 0}}, "HSE06-D3(BJ) against r²SCAN+rVV10": {"on_each_member's_sign": {"agree": 2, "disagree": 0}, "on_each_pair's_order": {"agree": 1, "disagree": 0}, "mean_difference": 0.73, "mean_absolute_difference_as_percent_of_the_mean_size": 15.0, "mean_absolute_difference_in_changes_between_members_as_percent_of_their_mean_size": 28.3}, "rev-vdW-DF2 against r²SCAN+rVV10": {"on_each_member's_sign": {"agree": 2, "disagree": 0}, "on_each_pair's_order": {"agree": 1, "disagree": 0}, "mean_difference": -0.99, "mean_absolute_difference_as_percent_of_the_mean_size": 20.4, "mean_absolute_difference_in_changes_between_members_as_percent_of_their_mean_size": 20.2}, "RPBE against r²SCAN+rVV10": {"on_each_member's_sign": {"agree": 2, "disagree": 0}, "on_each_pair's_order": {"agree": 1, "disagree": 0}, "mean_difference": -2.1, "mean_absolute_difference_as_percent_of_the_mean_size": 43.4, "mean_absolute_difference_in_changes_between_members_as_percent_of_their_mean_size": 3.0}}}]}